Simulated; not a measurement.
{"material": "CaAl₂ on SiGe(001)", "family": "metallic compounds on silicon and germanium", "design": {"semiconductor": "SiGe", "face": "(001)", "contact": "CaAl2"}, "name": "CaAl₂ on SiGe(001)", "semiconductor": "SiGe", "semiconductor_face": "(001)", "contact": "CaAl2", "contact_structure": "relaxed from COD 1010450", "contact_space_group": "Fd-3m", "spin": "none, so any magnetic order is left out", "terminating_element": null, "segregated_element": null, "method": "Periodic cells of alternating semiconductor and contact, each with two interfaces and its own orientation of the contact, which takes the strain. The learned potential PET-MAD chose each cell's endings and arrangement. Our DFT code then relaxed all but the semiconductor's middle in r²SCAN (PAW, 480 eV). A barrier joins r²SCAN's Fermi level to the bulk's HSE06 band edges through the electrostatic potential in that middle, with spin–orbit coupling in the valence edge. It and the interface energy are means of the cell's two interfaces. The interface energy is against the bulk semiconductor and the strained contact, whose strain energy is the learned potential's, at the chemical potentials given, which are in the middle of any range that is left free, and against the pure element for any added atoms. That with no reservoir has each cell at the potentials that favour it least, of those that the two crystals allow. A relaxation has settled once its forces are under 0.12 eV/Å and the next step promises under 0.03 eV, or once they are under 0.35 eV/Å and two steps have gained under 0.03 eV.", "check_against_measurements": {"summary": "This method failed its comparison with measurements on such contacts. Against published barriers of 12 compound contacts on Si and Ge, half of them sputtered nitrides and most with one reading, it was 0.30 eV off (root mean square). The difference between two contacts was 0.36 eV off, which is worse than the 0.26 eV of predicting none, and had the right sign in only 7 of 18 pairs that differ by 0.2 eV or more. Three of the nitrides, including the worst miss, had an amorphous layer at the interface, which the calculation lacks, but it fails without them too. SiGe and interface energies are unchecked. So these values are this method's, and aren't known to be a real contact's.", "properties": {}}, "notes": ["with one cell, the barrier is that of the arrangement found, and another search could give a different one", "every interface is clean and at 0 K; the search lets the outer 3 to 4 Å of each crystal mix, which for a reactive metal can take up most or all of the contact, as that may be only 11 Å thick", "the search is short and can miss the lowest arrangement, and the barriers have no image lowering or band bending", "the k-mesh is shifted to leave out the zone's centre, so states at a band's very edge aren't sampled; a negative barrier means that the Fermi level lies in the band, and its size is rough", "VASP supplied the band edges' small steps from the k-mesh to the true extrema, and the spin–orbit shift", "SiGe is an ordered crystal, which stands for the alloy with equal parts"], "electron_barrier_eV": 0.53, "hole_barrier_eV": 0.51, "hse06_band_gap_eV": 1.03, "interface_energy_J_per_m2": 0.49, "interface_energy_with_no_reservoir_J_per_m2": 0.86, "values_are": "means over the cells", "cells_without_a_result": 0, "barrier_standard_error_eV": 0.28, "barrier_standard_error_is": "from the difference between a cell's two interfaces", "chemical_potentials_against_the_elements_eV": {"Si": 0.01, "Ge": 0.01, "Ca": -0.55, "Al": -0.27}, "cells": [{"contact_face": "(100)", "contact_strains_percent": [-1.8, -1.8], "area_angstrom2": 61.5, "formula": "Al24Ca17Ge36Si32", "electron_barrier_eV": 0.53, "hole_barrier_eV": 0.51, "interface_energy_J_per_m2": 0.49, "rough_electron_barriers_at_the_semiconductors_upper_and_lower_faces_from_the_field_in_its_middle_eV": [0.25, 0.81], "k_mesh": [4, 4, 1], "largest_force_eV_per_angstrom": 0.097, "relaxation_settled": true, "thickest_mixed_layer_angstrom": 0.0, "contact_atoms": 41, "contact_atoms_over_3.6_angstrom_from_the_semiconductors": 31, "structure_from_the_learned_potential": {"lattice_angstrom": [[7.841, 0.0, 0.0], [0.0, 7.841, 0.0], [-3.731, -0.131, 38.871]], "species": ["Al", "Al", "Al", "Al", "Ca", "Ca", "Al", "Al", "Al", "Al", "Ca", "Ca", "Ca", "Ca", "Ge", "Ge", "Ge", "Ge", "Si", "Si", "Si", "Si", "Ge", "Ge", "Ge", "Ge", "Si", "Si", "Si", "Si", "Ge", "Ge", "Ge", "Ge", "Si", "Si", "Si", "Si", "Ge", "Ge", "Ge", "Ge", "Si", "Si", "Si", "Si", "Ge", "Ge", "Ge", "Ge", "Si", "Si", "Si", "Si", "Ge", "Ge", "Ge", "Ge", "Si", "Si", "Si", "Si", "Ge", "Ge", "Ge", "Ge", "Si", "Si", "Si", "Si", "Ge", "Ge", "Ge", "Ge", "Si", "Si", "Si", "Si", "Ge", "Ge", "Ge", "Ge", "Ca", "Ca", "Ca", "Al", "Al", "Al", "Al", "Ca", "Ca", "Al", "Al", "Al", "Al", "Ca", "Ca", "Al", "Al", "Al", "Al", "Ca", "Ca", "Al", "Al", "Al", "Al", "Ca", "Ca"], "cartesian_positions_angstrom": [[2.884, 2.976, -16.191], [0.932, 4.925, -16.188], [6.801, 6.899, -16.194], [4.856, 1.002, -16.194], [7.79, 1.99, -15.025], [3.87, 5.91, -15.024], [0.929, 6.882, -14.307], [2.889, 1.022, -14.304], [4.851, 2.957, -14.304], [6.807, 4.945, -14.3], [5.863, 7.848, -12.221], [1.938, 3.929, -12.214], [1.912, 0.011, -11.53], [5.831, 3.931, -11.522], [7.838, 2.023, -10.51], [3.92, 5.96, -10.508], [7.843, 5.837, -10.479], [3.925, 1.902, -10.477], [1.958, 1.968, -9.052], [5.879, 5.892, -9.05], [1.966, 5.886, -9.049], [5.887, 1.962, -9.047], [1.969, 3.926, -7.641], [5.874, 3.926, -7.633], [5.889, 7.846, -7.637], [1.954, 7.847, -7.631], [3.92, 3.921, -6.243], [3.921, 0.003, -6.252], [0.001, 3.924, -6.253], [0.0, 0.0, -6.242], [3.921, 5.881, -4.852], [3.921, 1.96, -4.852], [0.0, 5.881, -4.852], [0.0, 1.96, -4.852], [5.881, 1.96, -3.465], [5.881, 5.881, -3.465], [1.96, 1.96, -3.465], [1.96, 5.881, -3.465], [5.881, 3.921, -2.079], [5.881, 0.0, -2.079], [1.96, 3.921, -2.079], [1.96, 0.0, -2.079], [0.0, 0.0, -0.693], [0.0, 3.921, -0.693], [3.921, 0.0, -0.693], [3.921, 3.921, -0.693], [0.0, 1.96, 0.693], [0.0, 5.881, 0.693], [3.921, 1.96, 0.693], [3.921, 5.881, 0.693], [1.96, 5.881, 2.079], [1.96, 1.96, 2.079], [5.881, 5.881, 2.079], [5.881, 1.96, 2.079], [1.96, 0.0, 3.465], [1.96, 3.921, 3.465], [5.881, 0.0, 3.465], [5.881, 3.921, 3.465], [3.921, 3.921, 4.852], [3.921, 0.0, 4.852], [7.841, 3.921, 4.852], [7.841, 0.0, 4.852], [3.953, 5.883, 6.244], [3.952, 1.955, 6.239], [7.815, 5.882, 6.242], [7.803, 1.958, 6.242], [1.958, 1.938, 7.544], [1.961, 5.9, 7.563], [5.887, 5.883, 7.707], [5.872, 1.943, 7.714], [1.973, 3.909, 8.861], [1.948, 0.009, 8.928], [5.885, 3.915, 9.125], [5.884, 7.827, 9.165], [0.201, 3.89, 10.427], [3.738, 3.897, 10.447], [3.797, 0.021, 10.449], [0.116, 7.803, 10.483], [3.269, 5.996, 11.884], [0.505, 5.886, 11.923], [3.516, 1.877, 11.947], [0.566, 1.848, 11.954], [5.907, 3.912, 12.246], [6.0, 7.784, 13.172], [2.073, 3.856, 13.537], [3.113, 6.766, 14.555], [1.133, 0.841, 14.581], [6.98, 2.816, 14.785], [5.074, 4.78, 14.908], [4.077, 1.857, 15.484], [0.097, 5.791, 15.488], [1.15, 2.813, 16.532], [7.013, 0.839, 16.541], [3.026, 4.817, 16.56], [5.029, 6.811, 16.557], [2.098, 7.737, 17.612], [6.023, 3.812, 17.729], [3.074, 2.829, 18.601], [7.007, 6.764, 18.599], [5.038, 0.872, 18.59], [1.124, 4.8, 18.593], [4.051, 5.783, 19.607], [0.146, 1.851, 19.603], [5.034, 2.839, 20.681], [1.116, 6.76, 20.658], [3.077, 0.877, 20.662], [7.0, 4.798, 20.685], [6.018, 7.74, 21.599], [2.097, 3.818, 21.602]]}, "structure_relaxed_in_r2scan": {"lattice_angstrom": [[7.841, 0.0, 0.0], [0.0, 7.841, 0.0], [-3.725, -0.142, 38.775]], "species": ["Al", "Al", "Al", "Al", "Ca", "Ca", "Al", "Al", "Al", "Al", "Ca", "Ca", "Ca", "Ca", "Ge", "Ge", "Ge", "Ge", "Si", "Si", "Si", "Si", "Ge", "Ge", "Ge", "Ge", "Si", "Si", "Si", "Si", "Ge", "Ge", "Ge", "Ge", "Si", "Si", "Si", "Si", "Ge", "Ge", "Ge", "Ge", "Si", "Si", "Si", "Si", "Ge", "Ge", "Ge", "Ge", "Si", "Si", "Si", "Si", "Ge", "Ge", "Ge", "Ge", "Si", "Si", "Si", "Si", "Ge", "Ge", "Ge", "Ge", "Si", "Si", "Si", "Si", "Ge", "Ge", "Ge", "Ge", "Si", "Si", "Si", "Si", "Ge", "Ge", "Ge", "Ge", "Ca", "Ca", "Ca", "Al", "Al", "Al", "Al", "Ca", "Ca", "Al", "Al", "Al", "Al", "Ca", "Ca", "Al", "Al", "Al", "Al", "Ca", "Ca", "Al", "Al", "Al", "Al", "Ca", "Ca"], "cartesian_positions_angstrom": [[2.88, 2.997, -16.161], [0.939, 4.909, -16.157], [6.797, 6.92, -16.166], [4.864, 0.985, -16.169], [7.79, 1.988, -15.079], [3.87, 5.914, -15.08], [0.951, 6.89, -14.348], [2.869, 1.012, -14.348], [4.886, 2.952, -14.344], [6.777, 4.95, -14.343], [5.852, 7.851, -12.359], [1.931, 3.93, -12.343], [1.936, 0.005, -11.546], [5.858, 3.925, -11.537], [7.836, 1.979, -10.506], [3.918, 5.916, -10.505], [7.84, 5.861, -10.49], [3.92, 1.925, -10.489], [1.958, 1.958, -9.048], [5.88, 5.881, -9.047], [1.959, 5.888, -9.045], [5.88, 1.965, -9.044], [1.962, 3.922, -7.641], [5.877, 3.923, -7.622], [5.883, 7.843, -7.639], [1.957, 7.844, -7.62], [3.919, 3.918, -6.241], [3.921, 0.004, -6.246], [-0.0, 3.924, -6.247], [-0.001, -0.002, -6.24], [3.921, 5.881, -4.852], [3.921, 1.96, -4.852], [0.0, 5.881, -4.852], [0.0, 1.96, -4.852], [5.881, 1.96, -3.465], [5.881, 5.881, -3.465], [1.96, 1.96, -3.465], [1.96, 5.881, -3.465], [5.881, 3.921, -2.079], [5.881, 0.0, -2.079], [1.96, 3.921, -2.079], [1.96, 0.0, -2.079], [0.0, 0.0, -0.693], [0.0, 3.921, -0.693], [3.921, 0.0, -0.693], [3.921, 3.921, -0.693], [0.0, 1.96, 0.693], [0.0, 5.881, 0.693], [3.921, 1.96, 0.693], [3.921, 5.881, 0.693], [1.96, 5.881, 2.079], [1.96, 1.96, 2.079], [5.881, 5.881, 2.079], [5.881, 1.96, 2.079], [1.96, 0.0, 3.465], [1.96, 3.921, 3.465], [5.881, 0.0, 3.465], [5.881, 3.921, 3.465], [3.921, 3.921, 4.852], [3.921, 0.0, 4.852], [7.841, 3.921, 4.852], [7.841, 0.0, 4.852], [3.957, 5.884, 6.247], [3.952, 1.954, 6.243], [7.81, 5.883, 6.244], [7.799, 1.96, 6.248], [1.957, 1.94, 7.55], [1.96, 5.903, 7.555], [5.888, 5.894, 7.719], [5.87, 1.948, 7.727], [1.971, 3.919, 8.867], [1.952, 0.005, 8.937], [5.884, 3.926, 9.126], [5.889, 7.837, 9.179], [0.198, 3.889, 10.421], [3.735, 3.932, 10.447], [3.793, 0.03, 10.46], [0.129, 7.796, 10.494], [3.246, 6.016, 11.935], [0.505, 5.871, 11.922], [3.453, 1.91, 11.915], [0.651, 1.821, 12.004], [5.925, 3.867, 12.287], [6.019, 7.768, 13.274], [2.081, 3.864, 13.614], [3.098, 6.761, 14.636], [1.128, 0.833, 14.664], [6.984, 2.833, 14.838], [5.058, 4.785, 14.922], [4.082, 1.859, 15.529], [0.1, 5.782, 15.531], [1.164, 2.817, 16.538], [7.001, 0.829, 16.543], [3.019, 4.808, 16.561], [5.048, 6.813, 16.556], [2.104, 7.731, 17.624], [6.026, 3.809, 17.734], [3.082, 2.814, 18.592], [7.017, 6.758, 18.592], [5.039, 0.865, 18.577], [1.127, 4.806, 18.582], [4.053, 5.774, 19.568], [0.16, 1.842, 19.566], [5.036, 2.833, 20.651], [1.118, 6.752, 20.637], [3.092, 0.87, 20.637], [7.009, 4.793, 20.65], [6.025, 7.733, 21.526], [2.104, 3.811, 21.533]]}}], "notes_on_the_results": {"notes": ["the search could add or remove atoms at the chemical potentials given, as if from a reservoir, and the interface energy includes what that gained; had the two crystals been their only source, with pure elements left over, the same cells would give 0.86 J/m², or less if those elements reacted in turn"]}, "run_times": ["structure search with the learned potential PET-MAD (109 atoms): 768 s on 16 vCPUs (AMD EPYC).", "r²SCAN relaxation in our DFT code (109 atoms): 72 s on 16 vCPUs (AMD EPYC).", "r²SCAN single point in our DFT code (109 atoms): 234 s on 16 vCPUs (AMD EPYC)."]}